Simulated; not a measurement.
{"formula": "Cs2LaPrSe4", "space_group": "P2/m", "property": "Bader charges", "method": {"name": "r²SCAN+rVV10, with Bader's analysis of the density", "program": "our DFT code", "known_error": "In our tests on ten compounds of lanthanides with 4f in the core, our DFT code's charge on the lanthanide was 0.03 to 0.08 e higher than VASP's, and no other element's differed by more."}, "notes": ["A Bader charge is not an oxidation state: in a salt it's usually smaller, and in an alloy it also counts how the atoms share the space.", "Our own script averages the atoms' charges, and gives any maximum of the density on a bond between two like atoms of a non-metal or metalloid to those atoms.", "The remaining notes are on the crystal's structure and ground state.", "Pr is calculated as trivalent, with its 4f electrons held in the core, so their moment and levels are left out. Its PAW file is pslibrary's, regenerated with an added f projector that was set by agreement with VASP.", "The gap in r²SCAN+rVV10 is usually too narrow, but the 4f levels that are left out, above all Pr's and Tb's, can really lie inside a wide gap, and make the real one narrower still."], "values": {"mean_charges_e": {"Cs": 0.77, "La": 1.86, "Pr": 1.9, "Se": -1.33}, "mean_basin_volumes_Å3": {"Cs": 38.8, "La": 22.5, "Pr": 21.2, "Se": 40.2}}, "structure": {"cell": {"a": 7.655, "b": 4.419, "c": 8.716, "beta": 107.02}, "sites": [["Cs", "1a", 0, 0, 0], ["Cs", "1e", 0.5, 0.5, 0], ["La", "1f", 0, 0.5, 0.5], ["Pr", "1g", 0.5, 0, 0.5], ["Se", "2m", 0.2333, 0, 0.6936], ["Se", "2n", 0.2708, 0.5, 0.3066]], "relaxed_in": "r²SCAN+rVV10", "starting_structure": "a calculated one from the Alexandria database"}, "ground_state": {"method": "r²SCAN+rVV10", "program": "our DFT code", "energy_above_hull_meV_per_atom": 1, "magnetic_order_without_4f_moments": "none"}, "run_times": {"this_property": ["Our DFT code, r²SCAN+rVV10 single point with Bader charges (8 atoms, 140 k-points): 47 s on 4 vCPUs (Intel Xeon)."]}}